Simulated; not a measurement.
{"formula": "Sr3TeS2", "space_group": "Immm", "property": "point defect", "of": {"defect": "Sr vacancy", "site": ["Sr", "4i", 0, 0, 0.3176]}, "method": {"name": "r²SCAN+rVV10 supercell at one k-point, searched from several starting structures in PBEsol, corrected for its size, and set against HSE06's band edges", "program": "VASP 6.6.1, with our DFT code for the band edges and the permittivity, and pydefect 0.10.1 for the correction", "known_error": "This sort of defect wasn't checked systematically, but donors' levels deeper than 0.1 eV were 0.4 eV from measured ones on average, and anion vacancies' 0.6 eV, and localised holes were up to 0.8 eV too deep; formation energies were 0.5 eV off for Schottky and Frenkel pairs, nearly all in halides, and a like calculation of neutral oxygen vacancies was 0.8 eV off."}, "notes": ["Charges from +4 to −2 were calculated, in a supercell of 48 atoms whose images lie 10.8 Å apart. There, at one mean-value k-point, away from Γ, VASP relaxed 35 defect structures with PBEsol, and then, with r²SCAN+rVV10, the best at each charge that the defect held. A relaxation stops, often at its first step in the second functional, once it is predicted to gain under 4 meV more in the first or 8 meV in the second, and that gain is counted. One that runs out of steps may have up to 50 meV left. The size correction (after Kumagai and Oba) uses a static permittivity of 10.6 to 14.2 by axis. Of two sites it is on the one that is lowest at a charge of −2, by 0.10 eV in PBEsol. Its other charges were started only there, and on another site its levels may differ.", "At a charge of 0 or above, the vacancy's holes can bond the anions around it in many ways. So further starting structures brought those anions together, or moved one towards the empty site. The most promising new structures, if any, were also relaxed in r²SCAN+rVV10, and count where it finds them clearly lower. A still lower one isn't ruled out.", "The remaining notes are on the crystal's structure and ground state.", "The gap in r²SCAN+rVV10 is typically 20 to 30% too narrow, by our tests.", "With spin–orbit coupling a gap in r²SCAN+rVV10 is usually too narrow, so it needn't be nearer the real one than the gap without."], "caution": "Some of these results are doubtful; see the notes after them.", "structure": {"cell": {"a": 4.384, "b": 6.296, "c": 13.246}, "sites": [["Sr", "2a", 0, 0, 0], ["Sr", "4i", 0, 0, 0.3176], ["Te", "2d", 0.5, 0, 0.5], ["S", "4j", 0.5, 0, 0.165]], "relaxed_in": "r²SCAN+rVV10", "starting_structure": "a calculated one from the Alexandria database"}, "values": {"host_band_gap_eV": 2.65, "stable_charges": [2, -1, -2], "further_charges_may_be_stable": true, "transition_levels": [{"charges": "+2/-1", "above_valence_band_eV": null, "below_conduction_band_eV": null}, {"charges": "-1/-2", "above_valence_band_eV": 0.93, "below_conduction_band_eV": 1.72, "kind": "hole localised at the defect"}], "formation_energy_with_fermi_level_at_valence_band_top_eV": {"+4": 2.08, "+3": 1.93, "+2": 1.58, "+1": 2.23, "0": 2.4, "-1": 2.76, "-2": 3.69}, "formation_energy_with_fermi_level_in_mid_gap_eV": 1.04, "growth_for_these_energies": {"favours_the_defect": "most", "chemical_potentials_from_elements_at_0_K_eV": {"Sr": -4.08}, "in_equilibrium_with": ["the phases into which the crystal would decompose, in its place", "elemental Te", "solid SrTe from the Materials Project"]}, "opposite_growth": {"chemical_potentials_from_elements_at_0_K_eV": {"Sr": 0.0}, "in_equilibrium_with": ["the phases into which the crystal would decompose, in its place", "elemental Sr"], "adds_to_formation_energy_eV": 4.08}, "unpaired_electrons": {"+2": 0, "-1": 1, "-2": 0}, "capture_of_a_carrier": {"charge_before": -1, "captures": "electron", "zero_phonon_line_eV": 1.72, "relaxation_energy_eV": 0.59, "mean_phonon_energy_meV": 17, "huang_rhys_factor": 34.8, "classical_barrier_to_nonradiative_capture_eV": 0.54, "emission_peak_if_radiative_eV": 1.13, "emission_width_at_300_K_eV": 0.42}}, "ground_state": {"method": "r²SCAN+rVV10", "program": "our DFT code", "energy_above_hull_meV_per_atom": 55, "magnetic_order": "none"}, "notes_on_the_results": {"notes": ["Aligned by the mean electrostatic potential, HSE06's valence-band top lies 0.30 eV below r²SCAN+rVV10's, and its conduction-band bottom 0.19 eV above r²SCAN+rVV10's, whose gap is 2.16 eV with the supercell's settings. These values leave out spin–orbit coupling, which narrows the ground state's gap by 0.10 eV. Unless it is said below, a deep level stays put while those edges move, so its depth changes by that edge's shift.", "The level (+2/−1) isn't settled, since if the localised hole comes out too deep, it comes out too near the valence band. The crossing (+2/−2) doesn't depend on that, and lies 0.53 eV above the valence-band top. At the level (−1/−2) the hole is localised on a pair of Te that were 4.32 Å apart. Its energy is taken from the orbital that it empties, in the distorted cell with that orbital filled, since r²SCAN would spread it out, and moves with the valence-band top from r²SCAN to HSE06.", "At a charge of −2, its 4 nearest S (at first 2.98 to 3.16 Å away) move about 0.2 Å outwards, and its 2 nearest Te (at first 3.26 Å away) move about 0.05 Å inwards. At a charge of +2, one Te atom nearby moves 2.7 Å, into the empty site, and then has 2 S at 2.58 to 2.72 Å and 1 Te at 3.08 Å. At a charge of −1 the defect has the localised hole. It is shared by two Te, which close from 4.32 to 3.76 Å and hold 41% of its orbital each.", "At a charge of 0 it or the atoms near it can rearrange, but the best such structure that was found misses being stable by 0.03 eV where it comes nearest: its 4 nearest S (at first 2.98 to 3.16 Å away) move about 0.2 Å outwards, and its 2 nearest Te (at first 3.26 Å away) move about 0.85 Å inwards, and two Te have formed a bond of 2.80 Å.", "These energies put the crystal 55 meV per atom above its competing phases of other formulas, so it is taken as level with them, which narrows the chemical potentials' range or fixes them.", "At a charge of −1 the defect can capture an electron from the conduction-band bottom, which frees 1.72 eV. The atoms then move, by 5.3 amu^½ Å in mass-weighted distance, and give 0.59 eV to phonons, so the emission peaks at 1.13 eV. Of that relaxation, 0.18 eV is the correction for the cell's size, mostly for the ions' polarisation beyond it. The motion and its forces are only those within the cell. By the forces that set off that motion, the phonons' mean energy is 17 meV, and so the Huang–Rhys factor is 35. That makes the band 0.24 eV wide at half its height in the cold, and 0.42 eV at 300 K. The two states' parabolas cross 0.54 eV up, which is the classical barrier to capture without light. Any error in HSE06's gap passes into these energies. Stiff modes rule the phonons' mean energy, so the Huang–Rhys factor is a lower bound. In our tests in GaN, this method's emission peaks were 0.15 to 0.9 eV too low.", "These numbers aren't settled, and are only for information. Counted from the valence-band top, the runs put the level (+2/−1) at 0.40 eV.", "With the Fermi level less than 0.80 eV below the conduction-band bottom its energy is below zero, so it would form until it had pushed the Fermi level back. No growth is in equilibrium with so unstable a crystal. Its own atoms' chemical potentials are on average 0.06 eV higher than those that are used, and one element's may be many times that, which would shift the formation energies, but not the levels.", "The size correction reaches 1.6 eV, so the energy at a charge of +4 is less sure. At a charge of +2 it has in effect become Te on Sr's site beside a vacancy of Te. No barrier to that change was calculated, so a plain vacancy may persist, with other levels. Only the nearest neighbours are listed, so longer bonds may be left out. HSE06 often makes so wide a gap too narrow, by a few tenths of an eV or, in the widest, by over 2 eV, so levels may lie further from one edge or both than is given, and one just inside the true gap may be missed. The edges' error also passes into the formation energies of charged states, and of those with a shallow or localised carrier."]}, "run_times": {"this_property": ["Our DFT code, r²SCAN single point, 2 runs (6 atoms): 6 s (48 k-points) and 10 s (192 k-points) on 4 vCPUs (AMD EPYC).", "Our DFT code, r²SCAN single point with band energies, 3 runs (6 atoms): from 8 s (48 k-points, bands at 24 k-points) to 13 s (48 k-points, bands at 78 k-points) on 4 vCPUs, summing to 31 s.", "Our DFT code, HSE06 single point with band energies (6 atoms, 48 k-points, bands at 2 k-points): 45 s on 16 vCPUs (Intel Xeon).", "Our DFT code, r²SCAN DFPT Γ-point phonons, permittivity and Born charges with their ground state (6 atoms, 72 k-points, further k-points of its own for the field's response): 37 s on 16 vCPUs (Intel Xeon).", "pydefect, finite-size charge corrections, 38 runs: 2 to 3 s each on 4 vCPUs, summing to 94 s.", "Its runs, timed or not, include those on the perfect crystal, and any on an element, but not those behind its hull of competing phases."]}}